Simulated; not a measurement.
{"formula": "BaZn2(AsO4)2", "space_group": "P2_1/c", "property": "Bader charges", "method": {"name": "r²SCAN, with Bader's analysis of the density", "program": "our DFT code", "known_error": "In our tests on over 100 crystals, our DFT code's and VASP's mean charges of an element differed by 0.01 e in the median, and by about 0.3 e at most, in perchlorates, where our DFT code's match a calculation with all the electrons."}, "notes": ["A Bader charge is not an oxidation state: in a salt it's usually smaller, and in an alloy it also counts how the atoms share the space.", "Our own script averages the atoms' charges, and gives any maximum of the density on a bond between two like atoms of a non-metal or metalloid to those atoms.", "The remaining notes are on the crystal's structure and ground state.", "The gap in r²SCAN is typically 20 to 30% too narrow, by our tests."], "structure": {"cell": {"a": 8.831, "b": 10.027, "c": 9.405, "beta": 91.41}, "sites": [["Ba", "4e", 0.2491, 0.0855, 0.1097], ["Zn", "4e", 0.0804, 0.6857, 0.0568], ["Zn", "4e", 0.4291, 0.0758, 0.7194], ["As", "4e", 0.0598, 0.0861, 0.7431], ["As", "4e", 0.4476, 0.7007, 0.067], ["O", "4e", 0.0093, 0.0638, 0.3076], ["O", "4e", 0.06, 0.1958, 0.6081], ["O", "4e", 0.0547, 0.6308, 0.6226], ["O", "4e", 0.2364, 0.08, 0.8174], ["O", "4e", 0.282, 0.6424, 0.0018], ["O", "4e", 0.4195, 0.1942, 0.5594], ["O", "4e", 0.4383, 0.6381, 0.6206], ["O", "4e", 0.4903, 0.1032, 0.2959]], "relaxed_in": "r²SCAN", "starting_structure": "a measured one from the Crystallography Open Database"}, "values": {"mean_charges_e": {"Ba": 1.71, "Zn": 1.38, "As": 2.83, "O": -1.27}, "mean_basin_volumes_Å3": {"Ba": 25.8, "Zn": 11.2, "As": 8.0, "O": 17.4}}, "ground_state": {"method": "r²SCAN", "program": "our DFT code", "energy_above_hull_meV_per_atom": 0, "magnetic_order": "none"}, "notes_on_the_results": {"notes": ["The basins leave out 2% of the cell, where the density is under 0.001 electrons per bohr³."]}, "run_times": {"this_property": ["Our DFT code, r²SCAN single point with Bader charges (52 atoms, 54 k-points): 47 s on 16 vCPUs (AMD EPYC)."]}}